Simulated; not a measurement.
{"formula": "CsF", "space_group": "Fm-3m", "property": "the electronic and static permittivities, Born charges and optical vibrations at Γ", "method": {"name": "the dielectric response, starting from the crystal as relaxed in RPBE", "program": "our DFT code", "run_in": "RPBE", "as_run": ["Our DFT code calculated the response to a field and the vibrations at Γ by perturbation theory in RPBE, for the relaxed crystal."], "by_quantity": ["birefringence: RPBE, of the electrons alone, at long wavelengths; in size", "refractive index: RPBE, of the electrons alone, at long wavelengths"], "in_general": "Perturbation theory gives the electronic permittivity and, except in most magnets, the Born charges. Where it can't take the ground state's functional, another stands in. Harmonic vibrations give the ions' part. Against measurements, r²SCAN's electronic permittivity was typically 5% off (HSE06's 2%), at worst 31% high or 66% low, and the top frequency 3%. Across 120 crystals, r²SCAN's static permittivity was typically 4% off below 20, and 21% above. Our DFT code gives the electrons' response and force constants. A repeat uses VASP. Our own scripts take slopes where runs give only forces or Berry phases, impose symmetry and sum rules, find the modes, and apply Gonze and Lee's formulas."}, "notes": ["Our DFT code calculated the response to a field and the vibrations at Γ by perturbation theory in RPBE, for the relaxed crystal."], "values": {"electronic_permittivity": 2.15, "static_permittivity": 15.8, "refractive_index": 1.466, "birefringence": 0, "lowest_optical_vibration_at_Γ_in_cm⁻¹": 75, "highest_vibration_at_Γ_without_the_longitudinal_shift_in_cm⁻¹": 75, "highest_vibration_at_Γ_with_the_longitudinal_shift_in_cm⁻¹": 202}, "structure": {"cell": {"a": 6.325}, "sites": [["Cs", "4a", 0, 0, 0], ["F", "4b", 0.5, 0.5, 0.5]], "relaxed_in": "RPBE", "starting_structure": "a measured one from the Crystallography Open Database"}, "notes_on_the_results": {"notes": ["Electronic permittivity ε∞, with the ions held: 2.15. Well below the gap and above the vibrations, the mean gives a refractive index of 1.466.", "Born charges in e, as means over directions: Cs +1.27, F −1.27.", "Static permittivity, with the ions free and the cell held: 15.8. The ions' part comes from the vibration at 75 cm⁻¹, whose kinetic energy is 87% F and 13% Cs.", "Optical vibrations at Γ, without the longitudinal shift, in cm⁻¹: 75* (×3). Those marked * are infrared-active. With the field that a long polar wave brings, the highest frequency in any direction is 202 cm⁻¹."]}, "run_times": {"this_calculation": ["Our DFT code, RPBE DFPT Γ-point phonons, permittivity and Born charges with their ground state (2 atoms, 5×5×5 k-mesh): 7 s on 4 vCPUs (Intel Xeon)."]}}